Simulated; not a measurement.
{"formula": "In7GaP8", "space_group": "F-43m", "property": "second-order optical susceptibility", "method": {"name": "r²SCAN perturbation theory to third order, for the electrons at low frequency with the ions held, on the structure from r²SCAN+rVV10", "program": "The DFT code, with our own scripts for the figures over directions", "known_error": "In our tests on CdTe, ZnGeP₂, GaAs and ZnO, whose gaps in r²SCAN are under 1.5 eV, the largest entries were 1.2, 1.2, 1.35 and 3.2 times those measured with infrared light (ZnO's by Zu et al., arXiv:2304.14532), and a smaller entry was far rougher."}, "notes": ["The response has local fields but no excitons, and keeps r²SCAN's own gap, which is about 1.0 eV on its k-mesh, though a mesh can miss the band edges.", "d is half of χ⁽²⁾, in Voigt's notation with x, y and z along a, b and c. Symmetry, and Kleinman's at low frequency, gives the entries that aren't listed, and all change sign in the inverted crystal.", "A powder's d is Kurtz and Perry's root mean square over orientations, which ignores phase matching. The largest d is a size, without its sign.", "A direction in square brackets is a lattice vector's."], "caution": "The crystal's structure or ground state is in some doubt; see the notes after the results.", "structure": {"cell": {"a": 11.661}, "sites": [["In", "4a", 0, 0, 0], ["In", "24g", 0.0004, 0.25, 0.25], ["Ga", "4b", 0.5, 0.5, 0.5], ["P", "16e", 0.3804, 0.3804, 0.3804], ["P", "16e", 0.875, 0.875, 0.875]], "relaxed_in": "r²SCAN+rVV10", "starting_structure": "an ordered model of a disordered alloy, made by putting other elements into a structure from the Materials Project or the Crystallography Open Database and relaxing it with the learned potential PET-OMat"}, "values": {"powder_d_pm_per_V": 57.5, "largest_d_with_pump_and_harmonic_polarised_alike_pm_per_V": 78.6, "light_polarised_for_that_d": "along [111]", "d_pm_per_V": {"d14": -68.1}, "refractive_index": 3.108, "miller_ratio_pm_per_V": 0.089}, "ground_state": {"method": "r²SCAN+rVV10", "program": "dft", "energy_above_hull_meV_per_atom": 14, "magnetic_order": "none"}, "notes_on_the_results": {"notes": ["Miller's ratio is the powder's d over the cube of the mean linear susceptibility. The run bounds its own numerical error at 0.26 pm/V in an entry of d.", "The remaining notes are on the crystal's structure and ground state.", "At its size, the gap in r²SCAN+rVV10 is typically 20 to 40% too narrow, by our tests, and can be under half the real one."]}, "run_times": {"this_property": ["r²SCAN DFPT Raman tensors and χ⁽²⁾ with their ground state (16 atoms, 3×3×3 k-mesh, 7×7×7 k-mesh for the density and further k-points of its own for the field's response): 4.1 min on 16 vCPUs (AMD EPYC)."]}}